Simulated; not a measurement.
{"formula": "CsZn4As3", "space_group": "P4/mmm", "property": "elastic stiffness", "method": {"name": "r²SCAN, from the stresses under strains of about 1% with the atoms relaxed, at 0 K", "program": "dft", "known_error": "In our tests of r²SCAN on semiconductors and insulators without moments, the bulk modulus was typically 6% from the measured one (167 crystals), and the shear modulus 4%, mostly too high (57)."}, "notes": ["The constants are the independent ones, in Voigt's notation, with x along a and y in the plane of a and b.", "The first three moduli are a polycrystal's, as Hill's means of Reuss's and Voigt's bounds, and they give the sound speeds and the Debye temperature. The hydrostatic bulk modulus is a single crystal's, in the limit of zero pressure. The minimum conductivity is Cahill's estimate of what vibrations alone would carry in the same solid fully disordered, at high temperature, and isn't the crystal's.", "An elastically stable crystal can still have unstable vibrations."], "caution": "The crystal's structure or ground state is in some doubt; see the notes after the results.", "structure": {"cell": {"a": 4.171, "c": 10.708}, "sites": [["Cs", "1a", 0, 0, 0], ["Zn", "4i", 0, 0.5, 0.3473], ["As", "1b", 0, 0, 0.5], ["As", "2h", 0.5, 0.5, 0.2206]], "relaxed_in": "r²SCAN", "starting_structure": "a measured one from the Crystallography Open Database"}, "values": {"bulk_modulus_GPa": 38.4, "shear_modulus_GPa": 23.7, "young_modulus_GPa": 59.0, "poisson_ratio": 0.24, "elastically_stable": true, "elastic_constants_GPa": {"C11": 98.2, "C12": 13.4, "C13": 19.6, "C33": 54.0, "C44": 20.2, "C66": 18.4}, "density_g_per_cm3": 5.52, "hydrostatic_bulk_modulus_GPa": 37.3, "bulk_modulus_bounds_GPa": [37.3, 39.5], "shear_modulus_bounds_GPa": [22.5, 24.9], "universal_anisotropy_index": 0.6, "bulk_over_shear_modulus": 1.62, "young_moduli_along_x_y_z_GPa": [90.7, 90.7, 47.1], "linear_compressibilities_along_x_y_z_per_TPa": [6.54, 6.54, 13.8], "longitudinal_sound_speed_km_per_s": 3.56, "transverse_sound_speed_km_per_s": 2.07, "mean_sound_speed_km_per_s": 2.3, "debye_temperature_K": 240, "minimum_lattice_thermal_conductivity_W_per_m_K": 0.53}, "ground_state": {"method": "r²SCAN", "program": "dft", "energy_above_hull_meV_per_atom": 0, "magnetic_order": "none"}, "notes_on_the_results": {"notes": ["The remaining notes are on the crystal's structure and ground state.", "Learned potentials relaxed some other structures of this formula and put them higher, and DFT didn't calculate them, so one may still be lower.", "In r²SCAN, a gap as narrow as this crystal's is often half the real one, or less."]}, "run_times": {"this_property": ["r²SCAN relaxation in a fixed cell for the elastic constants, 4 runs (8 atoms, 1,792 k-points): from 58 s (3 steps) to 3.0 min (5 steps) on 16 vCPUs (AMD EPYC), summing to 7.8 min."]}}